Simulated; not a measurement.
{"formula": "SrBi6V4O20", "space_group": "P-1", "property": "vacancy", "of": {"defect": "Bi vacancy", "site": ["Bi", "2i", 0.2008, 0.7104, 0.6705], "charge": 0}, "method": {"name": "r²SCAN supercell, relaxed in a fixed cell", "program": "dft", "known_error": "In 25 pure metals the vacancy's energy was 0.3 eV from the measured one on average and up to 1.1 eV off, and five vacancies other than O's in compounds with a gap were 0.2 to 1.1 eV too low; no alloy or metallic compound was checked, and of magnetic compounds only two oxides, whose O vacancies were 0.3 and 0.9 eV too high."}, "notes": ["It is in a supercell of 93 atoms that repeats every 10.4 Å.", "In the compound the chemical potential of Bi is at most its element's, and wherever it is lower, the vacancy costs less by as much.", "Only the neutral defect was calculated, though in a crystal with a gap a charged one may cost less.", "An element's sites are numbered in the order in which the structure lists them.", "The values leave out spin–orbit coupling.", "The remaining notes are on the crystal's structure and ground state.", "With spin–orbit coupling a gap in r²SCAN is usually too narrow, so it needn't be nearer the real one than the gap without."], "caution": "The crystal's structure or ground state is in some doubt; see the notes after the results.", "values": {"formation_energy_with_its_atom_put_in_its_element_eV": 6.28, "the_same_with_no_atom_moved_eV": 9.22, "element_as": "rhombohedral Bi (space group R-3m)", "change_of_net_moment_muB": 1.0}, "structure": {"cell": {"a": 7.149, "b": 7.95, "c": 9.384, "alpha": 106.65, "beta": 93.75, "gamma": 112.68}, "sites": [["Sr", "1a", 0, 0, 0], ["Bi", "2i", 0.2008, 0.7104, 0.6705], ["Bi", "2i", 0.3438, 0.1264, 0.519], ["Bi", "2i", 0.4235, 0.7913, 0.0713], ["V", "2i", 0.0533, 0.275, 0.7596], ["V", "2i", 0.3446, 0.3945, 0.2607], ["O", "2i", 0.0529, 0.791, 0.4258], ["O", "2i", 0.1059, 0.2439, 0.2741], ["O", "2i", 0.1296, 0.8314, 0.1447], ["O", "2i", 0.1692, 0.5254, 0.837], ["O", "2i", 0.2318, 0.1804, 0.7575], ["O", "2i", 0.3345, 0.9097, 0.8959], ["O", "2i", 0.3541, 0.3048, 0.0751], ["O", "2i", 0.3745, 0.6313, 0.3143], ["O", "2i", 0.4453, 0.9636, 0.6281], ["O", "2i", 0.4691, 0.6257, 0.6305]], "relaxed_in": "r²SCAN", "starting_structure": "a calculated one from the Materials Project"}, "ground_state": {"method": "r²SCAN", "program": "dft", "energy_above_hull_meV_per_atom": 0, "magnetic_order": "none"}, "notes_on_the_results": {"notes": ["Of the sites that DFT relaxed, the cheapest is Bi1.", "Relaxing moves the nearest atoms: 5 O by between 0.36 Å inwards and 0.27 Å outwards. That counts only the distance from the site, and the whole move is up to 1.39 Å. The distances that shorten by 0.4 Å or more, to under 3.6 Å, are 1 O–O from 2.78 to 1.30 Å, 1 Bi–O from 3.72 to 3.25 Å, 1 Bi–O from 4.64 to 3.36 Å, 1 Bi–O from 4.35 to 3.39 Å, 1 O–O from 3.32 to 2.81 Å, 1 O–O from 3.69 to 2.95 Å and 1 more, which may include new bonds.", "The crystal's gap in r²SCAN is 3.16 eV, and the vacancy leaves 1.0 electrons in it, about 0.5 eV above the valence band, and 1.0 empty states in it, about 1.6 eV above the valence band. Further filled levels lie up to about 0.2 eV above the valence band.", "A learned potential (PET-OMat) gave DFT its first guesses. It also pushed the atoms around this vacancy to look for other minima, and the lowest that it reached in that way led DFT to the form that counts. Such a search can miss a still lower one. 16 further starting structures for DFT, on two of the sites, had a new bond between two of the vacancy's anions, or one anion moved into the empty site. Those gave no clearly lower form. Also relaxed: Bi2 from a starting structure with an anion in the empty site, 0.21 eV higher (its largest move is O's 0.97 Å, its shortest new contact is O–O at 1.31 Å and its highest filled level lies about 1.0 eV above the valence band); Bi2 from a starting structure with bonded anions, 0.25 eV higher (its largest move is O's 1.29 Å, its shortest new contact is O–O at 1.33 Å and its highest filled level lies about 0.4 eV above the valence band); Bi1 from a starting structure with bonded anions, 0.29 eV higher (its largest move is O's 1.28 Å and its shortest new contact is O–O at 1.30 Å); Bi2 from a starting structure with bonded anions, 0.35 eV higher; Bi2 from a starting structure with bonded anions, 0.37 eV higher; Bi2 from a starting structure with an anion in the empty site, 0.39 eV higher; Bi1 from a starting structure with an anion in the empty site, 0.53 eV higher; Bi1 from a starting structure with bonded anions, 0.58 eV higher; Bi2 from a starting structure with an anion in the empty site, 0.62 eV higher; Bi2 from a pushed guess, 0.79 eV higher; Bi1 from a starting structure with bonded anions, 1.06 eV higher; Bi2 from its first guess, 1.17 eV higher; and 2 more. A further site was relaxed only with that potential, which can't rule out Bi3.", "The remaining notes are on the crystal's structure and ground state.", "The ground state's band edges weren't searched for again with spin–orbit coupling, so its gap with that may be too wide.", "Without spin–orbit coupling, a wide gap in r²SCAN of an oxide of Bi is typically within about 10% of the measured edge of absorption."]}, "run_times": {"this_property": ["The learned potential PET-OMat, relaxations of a supercell with a vacancy (92 atoms, 3 defect positions): 7.2 min on 16 vCPUs (AMD EPYC).", "r²SCAN relaxation in a fixed cell, 45 runs (8 k-points): from 37 s (93 atoms, 7 steps) to 7.3 min (92 atoms, 19 steps) on 16 vCPUs, summing to 1.7 h.", "r²SCAN single point, 49 runs: from 8 s (31 atoms, 24 k-points) to 4.3 min (92 atoms, 8 k-points, spin-polarised) on 16 vCPUs, summing to 49 min.", "Together these used 43 vCPU-hours.", "Its runs, timed or not, include those on the perfect crystal, but not any shared ones behind its element's energy."]}}